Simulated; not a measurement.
{"formula": "Al4SiO8", "space_group": "C2/m", "property": "Seebeck coefficient against doping and temperature", "of": {"carriers": "electrons"}, "method": {"name": "Boltzmann equation at a constant relaxation time, on r²SCAN's bands with spin–orbit coupling", "program": "The DFT code and BoltzTraP2 26.3.1", "known_error": "In our only tests with gaps over 1 eV in r²SCAN, on three oxides and TiCoSb, whose gaps reach 2.2 eV, it fell short of all 14 measured coefficients, typically by a third."}, "notes": ["BoltzTraP2 interpolated the bands from 172 k-points that symmetry leaves distinct, and misses further points near the edges by about 1 meV.", "Each mass is that of one parabolic band with as many electrons and the same conductivity or Seebeck coefficient.", "The values without an axis are for grains of all orientations side by side. In so low a symmetry the axes are the conductivity's principal ones, which are found anew at each doping and temperature.", "While one sign of carrier conducts, the coefficient depends on how the relaxation time changes with energy, and not on its length. The second set of values has scattering in proportion to the density of states, which in doped crystals missed measurements by more, nearly always falling short, and sometimes had the wrong sign.", "The highest power factor is sought among the dopings of 10¹⁷ to 10²¹ per cm³ that give the coefficient the carriers' own sign, and leave the Fermi level within 0.5 eV of the gap.", "Doping only moves the Fermi level in the static crystal's bands, which is crude at 10²¹ per cm³. Phonon drag and polarons are left out, and whether the crystal can be so doped or so heated isn't calculated.", "The remaining notes are on the crystal's structure and ground state.", "The gap in r²SCAN is typically 20 to 30% too narrow, by our tests."], "caution": "Some of these results are doubtful; see the notes after them.", "structure": {"cell": {"a": 11.779, "b": 2.854, "c": 9.036, "beta": 125.56}, "sites": [["Al", "4i", 0.2415, 0, 0.6399], ["Al", "4i", 0.4611, 0, 0.2804], ["Si", "2a", 0, 0, 0], ["O", "4i", 0.1116, 0, 0.6974], ["O", "4i", 0.1577, 0, 0.2116], ["O", "4i", 0.3558, 0, 0.5391], ["O", "4i", 0.4427, 0, 0.0728]], "relaxed_in": "r²SCAN", "starting_structure": "a calculated one from the Open Quantum Materials Database"}, "values": {"net_doping_per_cm3": [1e+18, 1e+19, 1e+20, 1e+21], "seebeck_coefficient_microvolt_per_K": {"300 K": [-381, -192, -58, null], "600 K": [-471, -276, -108, null], "900 K": [-524, -328, -148, null]}, "seebeck_coefficient_with_scattering_by_density_of_states_microvolt_per_K": {"300 K": [-332, -151, -37, null], "600 K": [-422, -230, -74, null], "900 K": [-474, -279, -106, null]}, "seebeck_coefficient_by_axis_microvolt_per_K": {"best conducting": {"300 K": [-381, -193, -58, null], "600 K": [-471, -277, -109, null], "900 K": [-525, -329, -149, null]}, "second": {"300 K": [-381, -192, -58, null], "600 K": [-471, -276, -108, null], "900 K": [-524, -328, -148, null]}, "third": {"300 K": [-381, -192, -58, null], "600 K": [-471, -276, -108, null], "900 K": [-524, -328, -147, null]}}, "conductivity_over_relaxation_time_1e18_per_ohm_m_s": {"300 K": [0.067, 0.66, 6.3, null], "600 K": [0.065, 0.65, 6.2, null], "900 K": [0.063, 0.63, 6.1, null]}, "conductivity_over_relaxation_time_by_axis_1e18_per_ohm_m_s": {"best conducting": {"300 K": [0.072, 0.72, 6.9, null], "600 K": [0.071, 0.7, 6.8, null], "900 K": [0.069, 0.69, 6.7, null]}, "second": {"300 K": [0.067, 0.67, 6.4, null], "600 K": [0.065, 0.65, 6.3, null], "900 K": [0.064, 0.63, 6.1, null]}, "third": {"300 K": [0.061, 0.6, 5.7, null], "600 K": [0.059, 0.59, 5.7, null], "900 K": [0.057, 0.57, 5.5, null]}}, "fermi_level_above_the_conduction_band_bottom_eV": {"300 K": [-0.05, 0.02, 0.18, null], "600 K": [-0.15, -0.03, 0.17, null], "900 K": [-0.28, -0.09, 0.15, null]}, "conductivity_mass_in_electron_masses": {"300 K": [0.42, 0.42, 0.44, null], "600 K": [0.43, 0.43, 0.45, null], "900 K": [0.44, 0.45, 0.46, null]}, "seebeck_mass_in_electron_masses": {"300 K": [0.42, 0.42, 0.42, null], "600 K": [0.42, 0.42, 0.43, null], "900 K": [0.42, 0.42, 0.43, null]}, "highest_power_factor_over_relaxation_time_1e10_W_per_m_K2_s": {"300 K": 2.7, "600 K": 7.5, "900 K": 13}, "doping_at_that_power_factor_per_cm3": {"300 K": 2e+19, "600 K": 7e+19, "900 K": 1e+20}, "seebeck_coefficient_at_that_power_factor_microvolt_per_K": {"300 K": -130, "600 K": -132, "900 K": -135}, "gap_of_these_bands_eV": 5.53}, "ground_state": {"method": "r²SCAN", "program": "dft", "energy_above_hull_meV_per_atom": 61, "magnetic_order": "none"}, "notes_on_the_results": {"notes": ["The bands have a gap of 5.53 eV, against a gap of 5.53 eV without spin–orbit coupling.", "Within 0.3 eV of their bottom, the conduction bands have minima at Γ (one valley).", "A null Seebeck coefficient at one doping is where the Fermi level would lie over 0.5 eV beyond the gap, which wasn't calculated."]}, "run_times": {"this_property": ["r²SCAN+SOC single point with band energies, 3 runs (13 atoms, 80 k-points): from 8 s (bands at 42 k-points) to 13 s (bands at 88 k-points) on 16 vCPUs (AMD EPYC), summing to 33 s.", "BoltzTraP2, band interpolation and Boltzmann transport (13 atoms, 5 bands, 172 irreducible k-points): 5 s on 4 vCPUs (Intel Xeon).", "BoltzTraP2, band interpolation and search for valleys (13 atoms, 5 bands, 172 irreducible k-points): 3 s on 4 vCPUs (Intel Xeon).", "Together these used 9.3 vCPU-minutes."]}}